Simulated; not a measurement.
{"formula": "NiRhCu", "space_group": "P2_1/m", "property": "band gap", "method": {"name": "HSE06, without phonons or spin–orbit coupling", "program": "dft", "known_error": "In our tests HSE06 closed several narrow gaps, of up to 0.3 eV, and an optical one of 0.75 eV. A zero can also be false where the real crystal has a lower symmetry."}, "notes": ["The remaining notes are on the crystal's structure and ground state.", "r²SCAN can give a metal moments that are too large, or that the real one lacks, and can choose the wrong order."], "values": {"band_gap_eV": 0.0}, "structure": {"cell": {"a": 4.419, "b": 2.612, "c": 6.295, "beta": 90.73}, "sites": [["Ni", "2e", 0.0843, 0.25, 0.1648], ["Rh", "2e", 0.4083, 0.25, 0.8322], ["Cu", "2e", 0.7575, 0.25, 0.5065]], "relaxed_in": "r²SCAN", "starting_structure": "a calculated one from the Alexandria database"}, "ground_state": {"method": "r²SCAN", "program": "dft", "energy_above_hull_meV_per_atom": 45, "band_gap_eV": 0.0, "magnetic_order": "ferromagnetic"}, "notes_on_the_results": {"notes": ["Neither spin has a gap at the Fermi level in HSE06."]}, "run_times": {"this_property": ["HSE06 single point with band energies (6 atoms, 216 k-points, bands at 11 k-points, spin-polarised): 44 s on 16 vCPUs (AMD EPYC).", "HSE06 single point (6 atoms, 216 k-points, spin-polarised): 33 s on 16 vCPUs (AMD EPYC).", "Together these used 21 vCPU-minutes."]}}